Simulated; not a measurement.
{"formula": "La2Ni3RhP4", "space_group": "P-4m2", "property": "electric field gradients and quadrupole couplings", "method": {"name": "r²SCAN", "program": "our DFT code", "known_error": "In our tests on 74 crystals, none a known magnet or with a U, 83 quadrupole couplings lay typically 10% from the measured ones, but small ones can be far off, and in four salts with nearly degenerate d orbitals Fe's Mössbauer splittings were mostly 1.6 to 3 times too large."}, "notes": ["The gradients are for atoms at rest. Vzz is the tensor's principal value of largest size. A coupling is the size of eQVzz/h, for the isotope's tabulated quadrupole moment Q (Stone, IAEA, INDC(NDS)-0833, 2021). A site's number counts its element's sites in the structure's order.", "The gradients are those of the magnetic state, whose order, uneven filling of the orbitals or slight distortion can give a site a gradient or an asymmetry that the structure's symmetry forbids. Where it makes a site's atoms differ, the largest is given. An NQR line leaves out the hyperfine field of that order, which would split it.", "The remaining notes are on the crystal's structure and ground state.", "r²SCAN can give a metal moments that are too large, or that the real one lacks, and can choose the wrong order."], "caution": "Some of these results are doubtful; see the notes after them.", "structure": {"cell": {"a": 4.106, "c": 9.397}, "sites": [["La", "2g", 0, 0.5, 0.2579], ["Ni", "1a", 0, 0, 0], ["Ni", "2g", 0, 0.5, 0.608], ["Rh", "1b", 0.5, 0.5, 0], ["P", "1c", 0.5, 0.5, 0.5], ["P", "1d", 0, 0, 0.5], ["P", "2g", 0, 0.5, 0.8628]], "relaxed_in": "r²SCAN", "starting_structure": "a calculated one from the Alexandria database"}, "values": {"sites": {"La": {"Vzz_1e21_V_per_m2": 1.32, "asymmetry": 0.57, "Vzz_axis": "at right angles to c", "isotope": "139La", "quadrupole_coupling_size_MHz": 6.58, "highest_NQR_line_MHz": 1.36}, "Ni1": {"Vzz_1e21_V_per_m2": -4.77, "asymmetry": 0.0, "isotope": "61Ni", "quadrupole_coupling_size_MHz": 18.7, "highest_NQR_line_MHz": 9.34}, "Ni2": {"Vzz_1e21_V_per_m2": 0.66, "asymmetry": 0.99, "isotope": "61Ni", "quadrupole_coupling_size_MHz": 2.58, "highest_NQR_line_MHz": 1.49}, "Rh": {"Vzz_1e21_V_per_m2": -4.7, "asymmetry": 0.0}, "P1": {"Vzz_1e21_V_per_m2": -5.53, "asymmetry": 0.0}, "P2": {"Vzz_1e21_V_per_m2": -5.35, "asymmetry": 0.0}, "P3": {"Vzz_1e21_V_per_m2": 0.91, "asymmetry": 0.4}}}, "ground_state": {"method": "r²SCAN", "program": "our DFT code", "energy_above_hull_meV_per_atom": 35, "magnetic_order": "ferromagnetic", "kind_of_order_is_decided_in_this_method": false}, "notes_on_the_results": {"notes": ["The gradient at Ni1 and Ni2 is less sure than the known error says. In our repeats of gradients over 0.3 × 10²¹ V/m² that passed our other checks, our DFT code's and VASP's sizes differed by over a quarter at 17 of 48 sites of Ni and 12 of 44 of Ir, against 4% of all others.", "At Ni1, Ni2, Rh, P1, P2 and P3, a coarser mesh of k-points may change the gradient by up to a quarter, or by 0.04 × 10²¹ V/m² where it is small.", "Where the asymmetry is near 1, Vzz's sign and axis say little.", "The remaining notes are on the crystal's structure and ground state.", "The magnetic order is undecided, since the lowest states are too close to rank with confidence."]}, "run_times": {"this_property": ["Our DFT code, r²SCAN single point with electric field gradients, 2 runs (10 atoms, spin-polarised): 79 s (1,210 k-points) and 2.5 min (2,352 k-points) on 16 vCPUs (AMD EPYC)."]}}